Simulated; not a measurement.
{"formula": "NaTl2PaS4", "space_group": "P2/m", "property": "orbital make-up of the electronic states", "method": {"name": "r²SCAN+rVV10, with Löwdin's projections of the states", "program": "our DFT code", "known_error": "In our tests on 61 crystals, our DFT code and VASP agreed within 0.05 eV on a centre and 1 point on a share nine times in ten, but another choice of orbitals often changes a share by 10 to 60% of itself, and typically moves a centre by 0.1 eV, or by 0.3 for an early metal's d and 0.7 for a metal's p."}, "notes": ["Our DFT code projects the states on free atoms' orbitals, made orthogonal by Löwdin's method, and our own script averages over energy, so counts and shares are approximate.", "A shell's centre is the mean energy of the middle 80% of its filled states, over all its element's atoms, and its marks are the means around their 10% and 90% points. Its count includes its share of the bonds, so a formally empty shell has one too.", "Energies are from the valence-band top, and states are counted down to −12 eV, or −17 for Tl 6s, Tl 6p, Pa 6d and S 3p. A shell may have gaps between its marks, so its centre is a mean and needn't be a level. Weight in a distant band can pull a mark far out, and the centre too.", "In reality the 5f states of Pa are much changed by spin–orbit coupling and by correlation, which are left out, so their figures are only a rough guide.", "The shares of the highest filled and the lowest empty state are means over any states that are degenerate with them. Those within 0.3 eV can differ, since a flatter band nearby can outweigh that state.", "The rest of the states lies in shells that aren't named, such as most elements' outer s, or in no orbital, as between the atoms. Most metals' empty p shells aren't projected on, so their neighbours' counts and shares take in part of that weight.", "The d shell of Pa is wide enough to take in part of the neighbours' states, so its weight in the filled states can be too high.", "These states are calculated without spin–orbit coupling, which would split Tl 6p.", "The remaining notes are on the crystal's structure and ground state.", "Few compounds of Pa have been made, so a missing competing phase is likelier than usual.", "Without spin–orbit coupling, a narrow gap in r²SCAN+rVV10 of a compound of Sb, Te, Hg or Tl can be too wide as well as too narrow.", "With spin–orbit coupling a gap in r²SCAN+rVV10 is usually too narrow, so it needn't be nearer the real one than the gap without."], "values": {"filled_shells": {"Tl 6s": {"electrons_per_atom": 1.9, "centre_eV": -4.27, "lower_mark_eV": -5.9, "upper_mark_eV": -0.8}, "Tl 6p": {"electrons_per_atom": 0.9, "centre_eV": null, "lower_mark_eV": null, "upper_mark_eV": -1.5}, "Pa 6d": {"electrons_per_atom": 2.7, "centre_eV": null, "lower_mark_eV": null, "upper_mark_eV": -1.5}, "Pa 5f": {"electrons_per_atom": 1.7, "centre_eV": -1.53, "lower_mark_eV": -3.4, "upper_mark_eV": -0.6}, "S 3p": {"electrons_per_atom": 4.5, "centre_eV": -2.13, "lower_mark_eV": -3.9, "upper_mark_eV": -0.9}}, "shares_within_0.3_eV_of_the_valence_band_top_percent": {"S 3p": 51, "Tl 6s": 23, "Pa 5f": 19, "Pa 6d": 3, "Tl 6p": 1, "the rest": 3}, "shares_within_0.3_eV_of_the_conduction_band_bottom_percent": {"Pa 5f": 86, "Tl 6p": 7, "Pa 6d": 4, "S 3p": 2, "the rest": 2}, "shares_of_the_highest_filled_state_percent": {"S 3p": 49, "Pa 5f": 25, "Tl 6s": 23, "the rest": 2}, "shares_of_the_lowest_empty_state_percent": {"Pa 5f": 83, "Tl 6p": 14, "S 3p": 1, "the rest": 2}}, "structure": {"cell": {"a": 6.864, "b": 4.091, "c": 7.724, "beta": 107.11}, "sites": [["Na", "1a", 0, 0, 0], ["Tl", "1f", 0, 0.5, 0.5], ["Tl", "1g", 0.5, 0, 0.5], ["Pa", "1e", 0.5, 0.5, 0], ["S", "2m", 0.2835, 0, 0.8014], ["S", "2n", 0.2661, 0.5, 0.2029]], "relaxed_in": "r²SCAN+rVV10", "starting_structure": "a calculated one from the Alexandria database"}, "ground_state": {"method": "r²SCAN+rVV10", "program": "our DFT code", "energy_above_hull_meV_per_atom": 0, "magnetic_order": "none"}, "notes_on_the_results": {"notes": ["Part of Tl 6p lies far down, among the s bands, which pull its lower mark down to −11.9 eV, and can pull its centre too, which comes out at −4.31 eV, so neither is given as a value.", "Part of Pa 6d lies far down, among the s bands, which pull its lower mark down to −12.2 eV, and can pull its centre too, which comes out at −4.48 eV, so neither is given as a value."]}, "run_times": {"this_property": ["Our DFT code, r²SCAN+rVV10 single point with density of states (8 atoms, 96 k-points, 1,008-point k-mesh for the density of states): 19 s on 16 vCPUs (Intel Xeon)."]}}